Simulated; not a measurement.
{"formula": "Mg2TiO4", "space_group": "P4_122", "property": "point defect", "of": {"defect": "Al on Mg's site", "site": ["Mg", "4a", 0, 0.2485, 0]}, "method": {"name": "r²SCAN supercell at one k-point, searched from several starting structures in PBEsol, corrected for its size, and set against HSE06's band edges", "program": "VASP 6.6.1, with our DFT code for the band edges and the permittivity, and pydefect 0.10.1 for the correction", "known_error": "Twenty donors' levels were 0.15 eV from measured ones on average, but the seven deeper than 0.1 eV were 0.4 off and the worst 1.4; formation energies were 0.5 eV off for Schottky and Frenkel pairs, nearly all in halides, and a like calculation of neutral oxygen vacancies was 0.8 eV off."}, "notes": ["Charges from +1 to −1 were calculated, in a supercell of 112 atoms whose images lie 11.9 Å apart. There, at one mean-value k-point, away from Γ, VASP relaxed nine defect structures with PBEsol, and then, with r²SCAN, the best at each charge that the defect held. A relaxation stops, often at its first step in the second functional, once it is predicted to gain under 4 meV more in the first or 8 meV in the second, and that gain is counted. One that runs out of steps may have up to 50 meV left. The size correction (after Kumagai and Oba) uses a static permittivity of 13.0 to 18.7 by axis. Of two sites it is on the one that is lowest at a charge of +1, by 0.12 eV in PBEsol. Its other charges were started only there, and on another site its levels may differ.", "Only the nearest neighbours are listed, so longer bonds may be left out. In such a compound of Ti, HSE06's gap may be too wide as well as too narrow, and the levels' depths err with it. The edges' error also passes into the formation energies of charged states, and of those with a shallow or localised carrier.", "The remaining notes are on the crystal's structure and ground state.", "In a wide-gap oxide of Ti, V, Nb, Ta, Mo or W, the gap in r²SCAN is typically 0 to 15% below the measured edge of absorption, by our tests."], "caution": "Some of these results are doubtful; see the notes after them.", "values": {"host_band_gap_eV": 5.23, "stable_charges": [1, 0], "further_charges_may_be_stable": true, "transition_levels": [{"charges": "+1/0", "above_valence_band_eV": 4.01, "below_conduction_band_eV": 1.22, "kind": "electron localised at the defect"}], "formation_energy_with_fermi_level_at_valence_band_top_eV": {"+1": -4.0, "0": 0.01}, "formation_energy_with_fermi_level_in_mid_gap_eV": -1.38, "growth_for_these_energies": {"favours_the_defect": "most", "chemical_potentials_from_elements_at_0_K_eV": {"Al": -1.44, "Mg": -1.3}, "in_equilibrium_with": ["the phases into which the crystal would decompose, in its place", "solid MgTiO₃ from the Materials Project", "solid TiO from the Materials Project", "solid MgAl₂O₄ from the Materials Project"]}, "unpaired_electrons": {"+1": 0, "0": 1}, "capture_of_a_carrier": {"charge_before": 0, "captures": "hole", "zero_phonon_line_eV": 4.01, "relaxation_energy_eV": 0.99, "mean_phonon_energy_meV": 75, "huang_rhys_factor": 13.2, "classical_barrier_to_nonradiative_capture_eV": 2.3, "emission_peak_if_radiative_eV": 3.02, "emission_width_at_300_K_eV": 0.68}}, "structure": {"cell": {"a": 5.978, "c": 8.396}, "sites": [["Mg", "4a", 0, 0.2485, 0], ["Mg", "4c", 0.2521, 0.2521, 0.375], ["Ti", "4b", 0.5, 0.2365, 0], ["O", "8d", 0.0266, 0.2627, 0.7523], ["O", "8d", 0.2607, 0.4831, 0.9834]], "relaxed_in": "r²SCAN", "starting_structure": "a calculated one from the Materials Cloud three-dimensional crystals database, as copied in the data set Massive Atomic Diversity"}, "ground_state": {"method": "r²SCAN", "program": "our DFT code", "energy_above_hull_meV_per_atom": 5, "magnetic_order": "none"}, "notes_on_the_results": {"notes": ["Aligned by the mean electrostatic potential, HSE06's valence-band top lies 0.74 eV below r²SCAN's, and its conduction-band bottom 0.54 eV above r²SCAN's, whose gap is 3.95 eV with the supercell's settings. Unless it is said below, a deep level stays put while those edges move, so its depth changes by that edge's shift.", "At the level (+1/0) the electron is localised on a single Ti (one with 6 O neighbours). Its energy is taken from the orbital that it fills, in the distorted cell with that orbital empty, since r²SCAN would spread it out, and moves with the conduction-band bottom from r²SCAN to HSE06. It isn't known whether the defect can turn negative, since no starting structure put a second electron into the first one's distortion.", "At a charge of +1, it has 6 O at 1.92 to 1.96 Å, where Mg had 6 O at 2.06 to 2.10 Å. At a charge of 0 the defect has the localised electron. 81% of its orbital is on one Ti, with 7% on another Ti nearby. The first Ti's 6 bonds to O, of 1.89 to 2.06 Å, lengthen by between 0.02 and 0.11 Å.", "These energies put the crystal 5 meV per atom above its competing phases of other formulas, which is within the functional's error, so it is taken as level with them, which narrows the chemical potentials' range or fixes them.", "At a charge of 0 the defect can capture a hole from the valence-band top, which frees 4.01 eV. The atoms then move, by 1.2 amu^½ Å in mass-weighted distance, and give 0.99 eV to phonons, so the emission peaks at 3.02 eV. Of that relaxation, 0.36 eV is the correction for the cell's size, mostly for the ions' polarisation beyond it. The motion and its forces are only those within the cell. By the forces that set off that motion, the phonons' mean energy is 75 meV, and so the Huang–Rhys factor is 13. That makes the band 0.64 eV wide at half its height in the cold, and 0.68 eV at 300 K. The two states' parabolas cross 2.3 eV up, which is the classical barrier to capture without light. Any error in HSE06's gap passes into these energies. Stiff modes rule the phonons' mean energy, so the Huang–Rhys factor is a lower bound. The hole is taken from its band's edge, though by this method it first traps itself in this crystal, by 0.76 eV, which would lower the zero-phonon line by as much. In our tests in GaN, this method's emission peaks were 0.15 to 0.9 eV too low.", "At a charge of −1 the extra electrons spread widely from each of the search's usual starting structures that settled in PBEsol, whose conduction band lies too low. So four distorted starting structures were relaxed again at a k-point where that band lies 0.07 eV higher. None gave a settled structure with those electrons localised in the gap. A DX centre isn't ruled out.", "By this method an electron also traps itself in the perfect crystal, by 0.72 eV, so no more than the rest of its depth binds it to the defect.", "O₂ is taken as no richer than at 1000 K and 1 bar, and all else is at 0 K. With the Fermi level less than 4.00 eV above the valence-band top its energy is below zero, so it would form until it had pushed the Fermi level back."]}, "run_times": {"this_property": ["Our DFT code, r²SCAN single point (28 atoms, 36 k-points): 13 s on 4 vCPUs (AMD EPYC).", "Our DFT code, HSE06 single point (28 atoms, 32 k-points): 52 s on 16 vCPUs (AMD EPYC).", "Our DFT code, r²SCAN single point with band energies (28 atoms, 64 k-points, bands at 4 k-points): 22 s on 4 vCPUs (AMD EPYC).", "Our DFT code, r²SCAN DFPT Γ-point phonons, permittivity and Born charges with their ground state (28 atoms, 36 k-points, further k-points of its own for the field's response): 76 s on 16 vCPUs (AMD EPYC).", "pydefect, finite-size charge corrections, 15 runs: 2 to 4 s each on 4 vCPUs, summing to 43 s.", "Its runs, timed or not, include those on the perfect crystal, and any on an element, but not those behind its hull of competing phases."]}}